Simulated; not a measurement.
{"formula": "MgCdGe2As4", "space_group": "I-4", "property": "effective masses", "method": {"name": "r²SCAN+rVV10 without spin–orbit coupling or phonons, as the bare bands' conductivity masses, averaged over each edge's carriers at 300 K", "program": "The DFT code and BoltzTraP2 26.3.1", "known_error": "In our tests against HSE06 with spin–orbit coupling, r²SCAN's mean masses were 8% off for the electrons of 12 semiconductors and 13% off for the holes of nine, which were mostly too light."}, "notes": ["A carrier's mass is the harmonic mean over directions.", "The distance to the next band is the least at one k-point, among the states within 0.1 eV of the edge."], "caution": "The crystal's structure or ground state is in some doubt; see the notes after the results.", "structure": {"cell": {"a": 5.949, "c": 11.144}, "sites": [["Mg", "2a", 0, 0, 0], ["Cd", "2c", 0, 0.5, 0.25], ["Ge", "2b", 0, 0, 0.5], ["Ge", "2d", 0, 0.5, 0.75], ["As", "8g", 0.2232, 0.2532, 0.6232]], "relaxed_in": "r²SCAN+rVV10", "starting_structure": "a calculated one from the Open Quantum Materials Database"}, "values": {"electron_mass_mₑ": 0.077, "electron_masses_by_direction_mₑ": {"in the ab plane": 0.078, "along c": 0.076}, "electron_density_of_states_mass_mₑ": 0.071, "effective_density_of_conduction_states_at_300_K_per_cm3": 4.8e+17, "conduction_bottom_at": "Γ", "distance_to_the_next_conduction_band_eV": 0.75, "hole_mass_mₑ": 0.36, "hole_masses_by_direction_mₑ": {"in the ab plane": 0.46, "along c": 0.24}, "hole_density_of_states_mass_mₑ": 0.41, "effective_density_of_valence_states_at_300_K_per_cm3": 6.6e+18, "valence_top_at": "Γ", "distance_to_the_next_valence_band_eV": 0.09}, "ground_state": {"method": "r²SCAN+rVV10", "program": "dft", "energy_above_hull_meV_per_atom": 6, "magnetic_order": "none"}, "notes_on_the_results": {"notes": ["The remaining notes are on the crystal's structure and ground state.", "At its size, the gap in r²SCAN+rVV10 is typically 20 to 40% too narrow, by our tests, and can be under half the real one."]}, "run_times": {"this_property": ["r²SCAN+rVV10 single point with band energies (8 atoms, 128 k-points, bands at 39 k-points): 21 s on 4 vCPUs (AMD EPYC).", "r²SCAN+rVV10 single point with band energies, 5 runs (8 atoms, 128 k-points): from 16 s (bands at 184 k-points) to 27 s (bands at 267 k-points) on 16 vCPUs (AMD EPYC), summing to 1.7 min.", "BoltzTraP2, band interpolation and Boltzmann transport (8 atoms, 4 bands, 720 irreducible k-points): 21 s on 4 vCPUs (Intel Xeon).", "Together these used 30 vCPU-minutes."]}}